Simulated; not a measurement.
{"formula": "NdScO3", "space_group": "Pnma", "property": "relaxed structure and ground state", "method": {"name": "revPBE", "program": "our DFT code", "in_general": "The crystal is relaxed with density functional theory in our DFT code, a plane-wave PAW code, using revPBE, a GGA functional, with spin. DFT starts from a learned potential's guess (PET-MAD or PET-OMat) where that lies near the starting structure, and from the starting structure too where the guess goes far. A few collinear magnetic orders are tried wherever a moment survives, and the relaxation keeps the starting symmetry unless such an order lowers it. All this is at 0 K, for perfectly ordered crystals, without zero-point energy, spin–orbit coupling, a Hubbard U or long-range dispersion forces.", "caveats": ["Holding 4f in the core can leave false steps in formation energy against La and Lu, which keep it in the valence. We haven't measured them in revPBE. A frozen 4f shell overstates the lanthanides' contraction. In our r²SCAN tests against measured cells, insulators' volumes were typically 2% too large with Pr or Nd and 1 to 2% too small with Dy to Tm, against 0.5% too large with Y, La or Lu.", "Our PAW files hold the 4f electrons of Nd in the core, as those of a trivalent ion, so its 4f moments and levels are left out unless a method treats that shell by name."]}, "notes": ["Nd is calculated as trivalent, with its 4f electrons held in the core, so their moment and levels are left out. Its PAW file is pslibrary's, regenerated by Quantum ESPRESSO 7.5's atomic code with an added f projector that was set by agreement with VASP.", "Holding 4f in the core can leave false steps in formation energy against La and Lu, which keep it in the valence. We haven't measured them in revPBE. A frozen 4f shell overstates the lanthanides' contraction. In our r²SCAN tests against measured cells, insulators' volumes were typically 2% too large with Pr or Nd and 1 to 2% too small with Dy to Tm, against 0.5% too large with Y, La or Lu."], "structure": {"cell": {"a": 5.866, "b": 8.144, "c": 5.638}, "sites": [["Nd", "4c", 0.0556, 0.25, 0.4834], ["Sc", "4a", 0, 0, 0], ["O", "4c", 0.4577, 0.25, 0.6111], ["O", "8d", 0.2001, 0.559, 0.6996]], "relaxed_in": "revPBE", "starting_structure": "a measured one from the Crystallography Open Database", "before_relaxation": {"space_group": "Pnma", "cell": {"a": 5.777, "b": 8.007, "c": 5.581}, "sites": [["Nd", "4c", 0.0526, 0.25, 0.4872], ["Sc", "4a", 0, 0, 0], ["O", "4c", 0.4573, 0.25, 0.6056], ["O", "8d", 0.1961, 0.5573, 0.6983]]}}, "values": {"volume_Å3_per_atom": 13.47, "density_g_per_cm3": 5.85, "formation_energy_eV_per_atom": -3.289, "band_gap_eV": 4.35, "least_direct_gap_eV": 4.35, "magnetic_order_without_4f_moments": "none"}, "measured": ["Measured at an unlisted temperature: a = 5.777 Å, b = 8.007 Å and c = 5.581 Å (Liferovich and Mitchell, Journal of Solid State Chemistry 177, 2188, 2004; COD 1532827). The relaxed volume is 4.3% larger. In the measured cell, the relaxed fractional coordinates put every atom within 0.04 Å of its measured place."], "notes_on_the_results": {"notes": ["Relaxed NdScO₃: space group Pnma, 20 atoms in the primitive cell, 13.47 Å³ per atom, 5.85 g/cm³", "Neighbours: Nd has 8 O at 2.36 to 2.92 Å [1 more O at 3.40 Å]. Sc has 6 O (2 at 2.12 and 4 at 2.14 Å) [ScO₆ octahedron]. O1 has 2 Sc at 2.14 Å and 2 Nd at 2.36 and 2.47 Å. O2 has 2 Sc at 2.12 and 2.14 Å (146° apart) and 3 Nd (1 at 2.39, 1 at 2.65 and 1 at 2.92 Å). The shortest Nd–Sc distance is 3.31 Å and Nd–Nd 3.94 Å.", "Formation energy: −3.289 eV per atom, from double hcp Nd (space group P6_3/mmc), hcp Sc (space group P6_3/mmc, ferromagnetic in revPBE, unlike the real metal) and O₂ molecules.", "Magnetism: no moments survive from a start with parallel spins. Nd's 4f moment is left out, since its 4f electrons are held in the core.", "Band gap (revPBE): 4.35 eV, direct, at Γ."]}, "run_times": {"this_calculation": ["The learned potential PET-OMat, first guess at the structure, which DFT may not use (20 atoms): 8 s on 4 vCPUs (AMD EPYC).", "Our DFT code, revPBE single point, 2 runs (20 atoms): 10 s (150 k-points) and 23 s (36 k-points, spin-polarised) on 4 vCPUs.", "Our DFT code, revPBE relaxation (20 atoms, 36 k-points, 6 steps): 41 s on 4 vCPUs (AMD EPYC).", "Our DFT code, revPBE single point with band energies (20 atoms, 36 k-points, bands at 72 k-points): 5 s on 16 vCPUs (AMD EPYC).", "Our DFT code, revPBE single point with band energies (20 atoms, 36 k-points, bands at 4 k-points): 9 s on 4 vCPUs (Intel Xeon).", "Together these used 7.4 vCPU-minutes."]}}